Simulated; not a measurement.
{"film": "amorphous In–Ga oxide (In:Ga = 2:1)", "defect": "an oxygen vacancy", "method": "Plane-wave PAW DFT in VASP 6.6.1, with the potentials In_d, Ga_d_GW, Zn, O and H, at 450 eV, in a periodic amorphous cell of about 72 metal atoms, made self-consistent at the one k-point (¼, ¼, ¼). Each run begins with a rough one in PBEsol, which in a charged cell gives a BRMIX warning, as it starts from neutral atoms. Every run is a single point at a structure that r²SCAN relaxed in our DFT code, in a cell that a learned potential had quenched. A defect's structure is a minimum from a search about one site. It needn't be the lowest there, nor its charge the stable one. The cell has one defect for about 100 O, and a uniform background cancels any charge. Its O are matched to the perfect film's by the least movement, which also names any vacant site, and a distance from the defect is from the nearest of that site and its H. The O K edge is the absorption of X-rays by one O's 1s electron, in the dipole approximation, as the mean of three polarisations. The cell is made self-consistent, without spin, with a whole 1s electron or half of one taken from that O and from the cell, in the meta-GGA r²SCAN or LAK. With that density held, the empty levels are found at four special k-points. A line's energy is its level, plus the cost in total energy of the whole hole in the same functional, plus one constant for each method, which puts crystalline ZnO's highest peak at 537.6 eV, the median of seven published spectra, which span 1.1 eV. Lines are Gaussians, 1 eV wide at half height, and there are no vibrations or excitations of a second electron. Everything is for 528 to 548 eV. The edge is where the cross-section first reaches 0.25 Mb, the mean energy is weighted by it, and a peak is a maximum that stands out by 3% of the highest. An initial-state shift is the depth of r²SCAN's 1s level with no hole, less the mean in the perfect cell. For that, the levels of the half of the atoms that lie furthest from the defect are aligned with the perfect cell's. The O is the hydroxyl's, or at a vacancy the one within 4 Å whose level the vacancy changes most, up or down. It's compared with the O at the same site of the perfect film. A film's spectrum would be the mean over all its O. The initial-state shifts aren't corrected for the charged defect's periodic images or background. In, Ga and Zn count as bonded to O within 2.65, 2.35 and 2.5 Å, and to H within 2.45, 2.2 and 2.25, and H to O within 1.3.", "film's_making": "The film is modelled by 8 cubic, periodic and stoichiometric cells of 180 atoms, with no surface and no hydrogen of their own. A learned potential cooled each from a melt, at 10 K/ps from 1,900 to 700 K, at no pressure. r²SCAN relaxed the cells to zero pressure, though a cube keeps a shear stress of about 1 GPa, and aged them: it put a vacancy (neutral, and +2) or a proton at each O, or a hydride beside each metal atom, relaxed, undid that and relaxed again, and kept any form that was over 0.04 eV lower with no O–O or metal–metal bond. A wider search can still find lower ones. A sputtered or ALD film isn't made so, and its structure may differ.", "known_errors": "At three sites in r²SCAN with a whole hole, a 3×3×3 mesh in place of the four k-points changed the cross-section by 1% on average, and moved the edge and peaks by at most 0.1 eV, though a faint peak can come or go. No larger cell was tried, and no second code has repeated a spectrum.", "lab_check": "Six measured peaks of crystalline β-Ga₂O₃, In₂O₃ and Mg(OH)₂ were compared with our nearest ones. On the scale that we had fixed beforehand, from the highest peaks of ZnO and MgO, r²SCAN's with a whole hole were 1.0 eV off on average, or 30% of the peaks' spacing, which misses our bar of 15%. That matched different peaks of MgO, so after seeing the spectra we set the scale here on ZnO alone. On it the miss is 0.5 eV (15%) with a whole hole in either functional, which is no fresh test. Half a hole does as well on the oxides, but gives no separate first peak in the hydroxide. The heights weren't checked, and we found no measured spectrum of a film like these or of a defect.", "series": "O K edges: oxygen vacancies in amorphous In–Ga oxide (In:Ga = 2:1)", "cell": {"name": "cell 2, site 101", "atoms_with_no_defect": "In48 Ga24 O108", "side_Å": 13.15, "film's_density_g/cm³": 6.44}, "charge": "+2", "metals_about_the_vacant_site_in_the_perfect_film": "In2Ga2", "atoms_within_4_Å_of_the_defect_or_described_below,_by_their_numbers_in_this_cell,_xyz_in_Å": "the vacant site: 0.00 0.00 0.00; Ga 56: -0.83 1.09 -1.76; O 136: 0.85 0.47 -2.02; O 146: -2.08 -0.27 -1.50; O 174: 1.60 1.95 0.73; In 44: 2.02 -1.13 -1.25; In 40: -0.43 2.27 1.37; Ga 69: -0.99 -1.10 2.27; O 135: -0.70 2.56 -0.69; O 111: -1.29 0.74 2.40; O 108: -1.64 -2.20 1.04; O 144: 0.40 -2.34 -1.82; O 151: 0.74 -0.91 2.83; O 91: 3.03 -0.77 0.58; O 162: 1.16 -3.01 0.74; Ga 64: 3.03 0.96 1.28; Ga 53: -0.41 -3.40 -0.26; In 41: -3.23 -1.53 -0.30; In 18: -1.30 -1.71 -2.94; In 29: 1.79 3.40 -0.83; O 78: -2.01 -3.13 -1.36", "O": "atom 136", "is": "the most changed O within 4 Å", "neighbours_(and_how_many_O_each_metal_has)": "Ga at 1.81 Å (4 O), In at 2.13 Å (5 O), In at 2.15 Å (7 O)", "from_the_defect_Å": 2.25, "in_the_perfect_film": "Ga at 1.84 Å (5 O), In at 2.06 Å (7 O), In at 2.13 Å (6 O)", "moved_from_there_Å": 0.42, "initial-state_shift_in_r²SCAN_eV": 0.04, "of_which_the_change_from_the_perfect_film_eV": 0.62, "absorption_in_the_perfect_film": {"cross-section_in_Mb_at_every_0.5_eV_from_528_eV": {"r²SCAN, whole hole": "0.00 0.00 0.00 0.00 0.01 0.02 0.06 0.14 0.30 0.54 0.79 0.86 0.69 0.64 0.73 0.73 0.71 0.72 0.67 0.67 0.67 0.59 0.58 0.59 0.64 0.71 0.71 0.64 0.54 0.43 0.40 0.43 0.43 0.38 0.38 0.37 0.35 0.35 0.36 0.39 0.40", "r²SCAN, half a hole": "0.00 0.00 0.00 0.01 0.02 0.05 0.11 0.19 0.32 0.52 0.79 0.85 0.66 0.63 0.72 0.82 0.86 0.80 0.76 0.76 0.72 0.68 0.67 0.70 0.77 0.87 0.92 0.85 0.68 0.55 0.52 0.52 0.48 0.46 0.46 0.42 0.40 0.40 0.42 0.45 0.44", "LAK, whole hole": "0.00 0.00 0.00 0.00 0.01 0.02 0.06 0.15 0.30 0.53 0.77 0.84 0.68 0.63 0.72 0.72 0.69 0.68 0.64 0.65 0.65 0.57 0.55 0.57 0.60 0.66 0.68 0.63 0.54 0.44 0.41 0.45 0.43 0.38 0.37 0.36 0.34 0.34 0.35 0.38 0.39"}, "peaks_in_eV_(and_Mb)": {"r²SCAN, whole hole": "533.3 (0.87), 535.2 (0.74), 540.7 (0.72), 543.7 (0.44)", "r²SCAN, half a hole": "533.3 (0.87), 535.9 (0.86), 541.0 (0.92)", "LAK, whole hole": "533.4 (0.85), 535.2 (0.73), 537.7 (0.66), 540.9 (0.68), 543.6 (0.45)"}, "edge_eV": {"r²SCAN, whole hole": 531.87, "r²SCAN, half a hole": 531.74, "LAK, whole hole": 531.86}, "mean_energy_eV": {"r²SCAN, whole hole": 538.88, "r²SCAN, half a hole": 539.1, "LAK, whole hole": 538.89}}, "absorption_with_the_defect": {"cross-section_in_Mb_at_every_0.5_eV_from_528_eV": {"r²SCAN, whole hole": "0.00 0.00 0.00 0.00 0.00 0.01 0.04 0.13 0.31 0.61 0.92 1.06 0.96 0.76 0.67 0.62 0.57 0.65 0.74 0.72 0.70 0.67 0.61 0.57 0.58 0.59 0.58 0.59 0.56 0.49 0.42 0.34 0.32 0.32 0.31 0.30 0.29 0.28 0.28 0.31 0.31", "r²SCAN, half a hole": "0.00 0.00 0.00 0.00 0.01 0.03 0.08 0.18 0.32 0.52 0.76 1.03 1.03 0.82 0.76 0.71 0.69 0.79 0.83 0.85 0.85 0.80 0.73 0.69 0.72 0.75 0.77 0.77 0.72 0.62 0.51 0.43 0.39 0.38 0.37 0.35 0.33 0.32 0.33 0.33 0.32", "LAK, whole hole": "0.00 0.00 0.00 0.00 0.00 0.01 0.05 0.15 0.34 0.63 0.91 1.01 0.92 0.73 0.64 0.60 0.56 0.64 0.74 0.71 0.67 0.65 0.58 0.52 0.54 0.56 0.56 0.57 0.54 0.49 0.42 0.35 0.31 0.31 0.31 0.29 0.28 0.27 0.28 0.30 0.30"}, "peaks_in_eV_(and_Mb)": {"r²SCAN, whole hole": "533.5 (1.06), 537.1 (0.74)", "r²SCAN, half a hole": "533.7 (1.08), 537.7 (0.86), 541.2 (0.78)", "LAK, whole hole": "533.5 (1.01), 537.0 (0.74), 541.5 (0.57)"}, "edge_eV": {"r²SCAN, whole hole": 531.88, "r²SCAN, half a hole": 531.77, "LAK, whole hole": 531.81}, "mean_energy_eV": {"r²SCAN, whole hole": 538.43, "r²SCAN, half a hole": 538.69, "LAK, whole hole": 538.4}}, "change_from_the_perfect_film_eV": {"edge": {"r²SCAN, whole hole": 0.01, "r²SCAN, half a hole": 0.03, "LAK, whole hole": -0.06}, "mean energy": {"r²SCAN, whole hole": -0.45, "r²SCAN, half a hole": -0.41, "LAK, whole hole": -0.49}}, "run_times": ["r²SCAN ground state, with core levels and field gradients, in VASP, 2 runs (179 to 180 atoms): 674 to 943 s each on 16 vCPUs (AMD EPYC).", "r²SCAN single point with a core hole, and its absorption at that density, in VASP, 2 runs (179 to 180 atoms): 2,309 to 2,455 s each on 16 vCPUs (AMD EPYC).", "r²SCAN single point with half a core hole, and its absorption at that density, in VASP, 2 runs (179 to 180 atoms): 2,469 to 3,161 s each on 16 vCPUs (AMD EPYC).", "LAK single point with a core hole, and its absorption at that density, in VASP, 2 runs (179 to 180 atoms): 3,223 to 3,263 s each on 16 vCPUs (AMD EPYC).", "LAK ground state, with core levels and field gradients, in VASP, 2 runs (179 to 180 atoms): 890 to 1,097 s each on 16 vCPUs (AMD EPYC, Intel Xeon)."]}